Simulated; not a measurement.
{"formula": "ZnSnAs2", "space_group": "P-4m2", "property": "effective masses", "method": {"name": "r²SCAN+rVV10 without spin–orbit coupling or phonons, as the bare bands' conductivity masses, averaged over each edge's carriers at 300 K", "program": "The DFT code and BoltzTraP2 26.3.1"}, "notes": ["A carrier's mass is the harmonic mean over directions.", "The distance to the next band is the least at one k-point, among the states within 0.1 eV of the edge.", "A density-of-states mass gives the effective density of states at 300 K, and can lie under the conductivity mass where a band isn't parabolic.", "Spin–orbit coupling on its heavy atoms can change the masses markedly.", "Spin–orbit coupling splits a degenerate valence top, and can make the holes' density-of-states mass lighter.", "The remaining notes are on the crystal's structure and ground state.", "The ground state's two gaps alone don't show whether spin–orbit coupling has inverted the bands."], "caution": "Some of these results are doubtful; see the notes after them.", "structure": {"cell": {"a": 4.143, "c": 5.81}, "sites": [["Zn", "1a", 0, 0, 0], ["Sn", "1c", 0.5, 0.5, 0.5], ["As", "2g", 0, 0.5, 0.2244]], "relaxed_in": "r²SCAN+rVV10", "starting_structure": "a calculated one from the Materials Project"}, "values": {"electron_mass_mₑ": 0.034, "electron_masses_by_direction_mₑ": {"in the ab plane": 0.029, "along c": 0.056}, "electron_density_of_states_mass_mₑ": 0.028, "effective_density_of_conduction_states_at_300_K_per_cm3": 1.2e+17, "conduction_bottom_at": "Γ", "distance_to_the_next_conduction_band_eV": 1.23, "hole_mass_mₑ": 0.3, "hole_masses_by_direction_mₑ": {"in the ab plane": 0.28, "along c": 0.35}, "hole_density_of_states_mass_mₑ": 0.7, "effective_density_of_valence_states_at_300_K_per_cm3": 1.5e+19, "valence_top_at": "Γ", "distance_to_the_next_valence_band_eV": 0.0}, "measured": ["Measured on ZnSnAs2 (I-42d): hole mass 0.5 m_e (preliminary).", "Measured on ZnSnAs2 (I-42d): hole mass 0.5 m_e (effective mass from transport measurements).", "Measured on ZnSnAs2 (I-42d): hole mass 0.43 m_e (single crystal, 296 K, Seebeck and Hall data).", "Measured on ZnSnAs2 (I-42d): hole mass 0.5 m_e (preliminary value).", "Measured on ZnSnAs2 (phase not stated): hole mass 0.35 m_e (5 to 200 K, transport)."], "ground_state": {"method": "r²SCAN+rVV10", "program": "dft", "energy_above_hull_meV_per_atom": 0, "magnetic_order": "none"}, "notes_on_the_results": {"notes": ["Two bands meet at the valence top.", "The gap of these bands, 0.15 eV, is well under HSE06's with spin–orbit coupling, 0.41, so a light band's mass is probably too light.", "The remaining notes are on the crystal's structure and ground state.", "In r²SCAN+rVV10, a gap as narrow as this crystal's is often half the real one, or less."], "on_the_method": {"known_error": "These bands' gap is far from HSE06's, which our tests don't cover, and a light band's mass can then be off by a factor of two or more."}}, "run_times": {"this_property": ["r²SCAN+rVV10 single point with band energies, 6 runs (4 atoms, 216 k-points): from 8 s (bands at 60 k-points) to 16 s (bands at 320 k-points) on 4 vCPUs (AMD EPYC), summing to 73 s.", "BoltzTraP2, band interpolation and Boltzmann transport (4 atoms, 4 bands, 663 irreducible k-points): 31 s on 4 vCPUs (AMD EPYC).", "Together these used 6.9 vCPU-minutes."]}}